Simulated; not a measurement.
{"formula": "BaDy2CoO5", "space_group": "Immm", "property": "magnetic ground state among collinear orders", "method": {"name": "r²SCAN+U (U = 2.3 eV on Co)", "program": "our DFT code", "known_error": "On oxides and halides with a U in our tests, it told rightly whether a magnet has a net moment or is an antiferromagnet in 158 of 184, missed measured ordered moments by 0.3 μB on average, and gave an order to 10 of 11 that really have none. Its competing phases and elements may have used any of our builds. Put on one zero, their energies agreed within 0.13 meV per atom in nine of ten, but about one magnetic run in fifty ended in another state."}, "notes": ["The moments are spins alone, and a site's is that within a sphere whose radius is about 0.4 of its atom's shortest bond.", "A label such as O2 counts that element's sites, in the structure's order.", "A real form can lie above another if it is made at high pressure or temperature. DFT can also misrank two forms, as r²SCAN puts rutile above anatase, and hcp Co above bcc.", "Dy is calculated as trivalent, with its 4f electrons held in the core, so their moment and levels are left out. Its PAW file is pslibrary's, regenerated with an added f projector that was set by agreement with VASP.", "In our tests on oxides, the gap in r²SCAN with a U missed measured ones by 0.5 eV on average, and was about as often too wide as too narrow."], "caution": "Some of these results are doubtful; see the notes after them.", "values": {"magnetic_order_without_4f_moments": "antiferromagnetic", "kind_of_order_is_decided_in_this_method": true, "net_moment_without_4f_moments_μB_per_formula_unit": 0.0, "site_moments_without_4f_moments_μB": {"Co": [2.44, -2.44], "O2": [0.04, -0.04]}, "list_of_orders": [{"order": "the ground state's order (spins opposed in all of the Co–Co pairs at 3.75 Å, none at 5.77 Å and half at 6.69 Å)", "energy_meV_per_magnetic_atom": -59}, {"order": "spins opposed in all of the Co–Co pairs at 3.75 Å, all at 5.77 Å and half at 6.69 Å", "energy_meV_per_magnetic_atom": -59}, {"order": "spins opposed in none of the Co–Co pairs at 3.75 Å, none at 5.77 Å and all at 6.69 Å", "energy_meV_per_magnetic_atom": -0.5}, {"order": "spins opposed in none of the Co–Co pairs at 3.75 Å, all at 5.77 Å and half at 6.69 Å", "energy_meV_per_magnetic_atom": -0.3}, {"order": "parallel spins", "energy_meV_per_magnetic_atom": 0}]}, "structure": {"cell": {"a": 3.747, "b": 5.772, "c": 11.476}, "sites": [["Ba", "2a", 0, 0, 0], ["Dy", "4j", 0.5, 0, 0.2965], ["Co", "2c", 0.5, 0.5, 0], ["O", "2d", 0.5, 0, 0.5], ["O", "8l", 0, 0.241, 0.3491]], "relaxed_in": "r²SCAN+U (U = 2.3 eV on Co)", "starting_structure": "a measured one from the Crystallography Open Database"}, "ground_state": {"method": "r²SCAN+U", "program": "our DFT code", "energy_above_hull_meV_per_atom": 12}, "notes_on_the_results": {"notes": ["By their coarse meshes of k-points, the list's energies can be several meV off.", "The crystal lies 12 meV per atom above another structure of this formula, one from the Materials Project in space group Pnma.", "Spins are opposed in all of the Co–Co pairs at 3.75 Å. The spins form alternating (101) layers, 3.6 Å apart. The pairs that O bridges at over 140° are Co–O–Co at 3.75 Å (180°), all opposed.", "This is the lowest state found from six collinear starts. The list's distances and energies, per Co, are from rougher runs with fewer k-points, on the structure relaxed from parallel spins. With the two compared states relaxed and with the full k-points, this state lies 59 meV per Co below parallel spins. The list leaves out the state without moments, which lies at +1894.", "The electrons with a U may settle in several states, and this is the lowest that a search found in this cell."]}}